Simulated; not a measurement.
{"formula": "Sr3Al4O9", "space_group": "P-1", "property": "surface energy and band edges", "of": {"face": "(0 1 0)", "terminations": ["Sr, with O at 0.28 Å beneath it as cut", "O, with Al at 0.44 Å beneath it as cut"]}, "method": {"name": "r²SCAN on a slab, with HSE06 for the band edges that are marked so", "program": "dft", "known_error": "In our tests on ten faces, ionisation energies were on average 0.4 eV off in HSE06 and 0.8 in r²SCAN, and up to 1.1 and 1.7 too low (MgO), and seven faces' affinities 0.3 and 0.4 eV off on average, and up to 0.9 and 1.2; the surface energy is untested."}, "notes": ["The band edges are the crystal's own, and leave out the face's states in the gap, which either side may hold.", "The cut breaks 11.6 Sr–O (2.47 to 3.03 Å) and 3.3 Al–O (1.76 to 1.78 Å) bonds per nm², for the two new faces together.", "The slab's two sides differ, so its energy and stress are their means, and any pair of numbers is in the order of the terminations.", "The slab is bare and stoichiometric. A learned potential (PET-OMat) chose its cut and starting positions, from which r²SCAN relaxed it, with its middle held. A reconstruction may have been missed.", "The remaining notes are on the crystal's structure and ground state.", "The gap in r²SCAN is typically 20 to 30% too narrow, by our tests."], "caution": "Some of these results are doubtful; see the notes after them.", "values": {"mean_surface_energy_J_per_m2": 1.22, "ionisation_energy_eV": [4.94, 6.62], "electron_affinity_eV": [0.4, 2.09], "ionisation_energy_hse06_eV": [5.68, 7.38], "electron_affinity_hse06_eV": [0.13, 1.83], "filled_surface_states_above_valence_top_eV": 0.51, "empty_surface_states_below_conduction_bottom_eV": 0.35, "mean_tensile_surface_stress_averaged_over_directions_N_per_m": -0.5, "outer_atoms_move_out_from_slab_middle_A": [{"Sr": -0.21}, {"O": 0.1}]}, "structure": {"cell": {"a": 6.631, "b": 7.902, "c": 9.542, "alpha": 84.87, "beta": 73.1, "gamma": 73.84}, "sites": [["Sr", "2i", 0.0526, 0.0564, 0.1901], ["Sr", "2i", 0.1812, 0.5686, 0.1693], ["Sr", "2i", 0.3081, 0.2129, 0.4568], ["Al", "2i", 0.2556, 0.7386, 0.4395], ["Al", "2i", 0.3306, 0.5546, 0.7354], ["Al", "2i", 0.3986, 0.1757, 0.8008], ["Al", "2i", 0.4335, 0.8121, 0.9189], ["O", "2i", 0.0265, 0.8097, 0.3748], ["O", "2i", 0.2056, 0.7211, 0.6301], ["O", "2i", 0.2137, 0.3771, 0.7786], ["O", "2i", 0.2586, 0.0194, 0.8881], ["O", "2i", 0.297, 0.6557, 0.901], ["O", "2i", 0.3024, 0.2384, 0.1959], ["O", "2i", 0.3904, 0.5237, 0.3621], ["O", "2i", 0.4152, 0.8036, 0.1064], ["O", "2i", 0.4347, 0.8818, 0.3816]], "relaxed_in": "r²SCAN", "starting_structure": "a guess, made by putting other elements into another crystal's structure, and relaxing or resizing it with learned potentials", "slab": {"atoms": 96, "thickness_A": 22.8, "surface_cell": {"a": 6.63, "b": 9.54, "gamma": 106.9}}}, "ground_state": {"method": "r²SCAN", "program": "dft", "energy_above_hull_meV_per_atom": 0, "magnetic_order": "none"}, "notes_on_the_results": {"notes": ["The lowest of the face's empty states lies only 0.76 eV under the lower of the two vacuum levels. If it's on that side, it may reach well outside the face."]}, "run_times": {"this_property": ["The learned potential PET-OMat, first guess at the structure, which DFT may not use (32 atoms): 13 s on 4 vCPUs (AMD EPYC).", "The learned potential PET-OMat, screening and relaxations of candidate slabs, 4 runs: from 2.4 min (at most 128 atoms, 1 face) to 14 min (at most 128 atoms, 16 faces) on 16 vCPUs, summing to 28 min.", "r²SCAN relaxation in a fixed cell, 6 runs (cell with vacuum): from 27 s (64 atoms, 9 k-points, 5 steps) to 70 s (96 atoms, 6 k-points, 6 steps) on 16 vCPUs (AMD EPYC), summing to 5.1 min.", "r²SCAN single point, 13 runs: from 9 s (32 atoms, 36 k-points) to 87 s (96 atoms, 9 k-points, cell with vacuum) on 16 vCPUs (AMD EPYC), summing to 7.5 min.", "r²SCAN single point with band energies, 3 runs (96 atoms, cell with vacuum): from 81 s (9 k-points, bands at 17 k-points) to 2.4 min (12 k-points, bands at 17 k-points) on 16 vCPUs (AMD EPYC), summing to 6.1 min.", "r²SCAN single point with band energies, 2 runs (32 atoms, bands at 1 k-point): 14 s (18 k-points) and 17 s (12 k-points) on 4 vCPUs (AMD EPYC).", "HSE06 single point with band energies (32 atoms, 12 k-points, bands at 1 k-point): 25 s on 16 vCPUs (AMD EPYC).", "HSE06 single point, 3 runs (64 atoms, 4 k-points, cell with vacuum): 14 to 33 min each on 16 vCPUs (AMD EPYC), summing to 62 min.", "Together these used 29 vCPU-hours.", "These runs were for 3 cuts of its faces together."]}}